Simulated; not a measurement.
{"formula": "RhAsS", "space_group": "Pca2_1", "property": "surface energy and band edges", "of": {"face": "(0 1 0)", "termination": "S, with Rh at 0.64 Å beneath it as cut"}, "method": {"name": "r²SCAN on a slab, with HSE06 for the band edges that are marked so", "program": "dft", "known_error": "In our tests on ten faces, ionisation energies were on average 0.4 eV off in HSE06 and 0.8 in r²SCAN, and up to 1.1 and 1.7 too low (MgO), and seven faces' affinities 0.3 and 0.4 eV off on average, and up to 0.9 and 1.2; the surface energy is untested."}, "notes": ["The band edges are the crystal's own, and leave out the face's states in the gap.", "The cut breaks 11.9 Rh–S (2.42 Å) bonds per nm², for the two new faces together.", "The slab is bare and stoichiometric. A learned potential (PET-OMat) chose its cut and starting positions, from which r²SCAN relaxed it, with its middle held. A reconstruction may have been missed.", "The remaining notes are on the crystal's structure and ground state.", "The gap in r²SCAN is typically 20 to 30% too narrow, by our tests."], "structure": {"cell": {"a": 5.808, "b": 5.818, "c": 5.8}, "sites": [["Rh", "4a", 0.0002, 0.2468, 0], ["As", "4a", 0.1145, 0.634, 0.1146], ["S", "4a", 0.1133, 0.1366, 0.3875]], "relaxed_in": "r²SCAN", "starting_structure": "a calculated one from the Open Quantum Materials Database", "slab": {"atoms": 36, "thickness_A": 17.5, "surface_cell": {"a": 5.8, "b": 5.81, "gamma": 90.0}}}, "values": {"surface_energy_J_per_m2": 0.94, "ionisation_energy_eV": 5.86, "electron_affinity_eV": 4.5, "ionisation_energy_hse06_eV": 6.12, "electron_affinity_hse06_eV": 4.26, "gap_at_face_eV": 0.82, "filled_surface_states_above_valence_top_eV": 0.26, "empty_surface_states_below_conduction_bottom_eV": 0.28, "tensile_surface_stress_averaged_over_directions_N_per_m": 0.6, "outer_atoms_move_out_from_slab_middle_A": {"S": -0.02}}, "ground_state": {"method": "r²SCAN", "program": "dft", "energy_above_hull_meV_per_atom": 0, "magnetic_order": "none"}, "notes_on_the_results": {"notes": ["The band edges in HSE06 rest on its gap for the crystal, of 1.86 eV. In our tests on eight semiconductors of Ru or Ir, HSE06's gaps were 0.3 eV wider than measured on average, and r²SCAN's were the nearer in six."]}, "run_times": {"this_property": ["The learned potential PET-OMat, first guess at the structure, which DFT may not use (12 atoms): 12 s on 4 vCPUs (AMD EPYC).", "The learned potential PET-OMat, screening and relaxations of candidate slabs, 3 runs (at most 128 atoms): from 42 s (1 face) to 4.8 min (12 faces) on 16 vCPUs (AMD EPYC), summing to 6.4 min.", "r²SCAN relaxation in a fixed cell, 7 runs (cell with vacuum): from 31 s (24 atoms, 9 k-points, 4 steps) to 4.1 min (36 atoms, 49 k-points, 4 steps) on 16 vCPUs, summing to 11 min.", "r²SCAN single point, 8 runs: from 14 s (12 atoms, 80 k-points) to 74 s (24 atoms, 25 k-points, cell with vacuum) on 4 vCPUs (AMD EPYC), summing to 5.0 min.", "r²SCAN single point, 7 runs: from 23 s (12 atoms, 1,200 k-points) to 3.9 min (36 atoms, 100 k-points, cell with vacuum) on 16 vCPUs, summing to 10 min.", "r²SCAN single point with band energies, 2 runs (36 atoms, 25 k-points, cell with vacuum): 2.2 min (bands at 38 k-points) and 3.9 min (bands at 28 k-points) on 16 vCPUs.", "r²SCAN single point with band energies, 2 runs (12 atoms, bands at 1 k-point): 7 s (36 k-points) and 14 s (5×5×5 k-mesh) on 4 vCPUs (AMD EPYC).", "HSE06 single point with band energies (12 atoms, 5×5×5 k-mesh, bands at 5 k-points): 1.9 min on 16 vCPUs (AMD EPYC).", "HSE06 single point, 3 runs (24 atoms, cell with vacuum): from 4.1 min (9 k-points) to 9.7 min (16 k-points) on 16 vCPUs, summing to 20 min.", "Together these used 15 vCPU-hours.", "These runs were for 3 cuts of its faces together."]}}